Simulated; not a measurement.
{"step": "Si• + H₂ → Si–H + H", "site": "a dangling bond on Si, backed by two Si and one O", "place": "0.6 Å into the Si from interface 1, the upper (001) face of Si under SiO₂", "stack": "Hf₀.₅Zr₀.₅O₂/SiO₂ on Si(001)", "series": ["the step X• + H₂ → X–H + H (X is the site's own atom), at the dangling bonds in a stack of Hf₀.₅Zr₀.₅O₂/SiO₂ on Si(001)", "X• + H₂ → X–H + H (X is the site's own atom), at the dangling bond that H102 leaves in a stack of HfO₂/SiO₂ on Si(001), and in stacks of the same bonding, by the high-κ layer's share of Zr"], "model": "The clean cell has 289 atoms and is 10.9 × 10.9 Å in the plane. It repeats 16 Å of Si, 6 Å of amorphous SiO₂, 10 Å of amorphous Hf₀.₅Zr₀.₅O₂ and 6 Å of amorphous SiO₂, with no vacuum. The cell is a periodic stack of 16 Å of Si(001), at its own r²SCAN lattice in the plane, and 10 Å of amorphous Hf₀.₅Zr₀.₅O₂, of about 7.5 g/cm³, with 6 Å of amorphous SiO₂ between them on each side. The channel's two faces have 24 Si–O and 4 Si–H bonds, and 2 Si–Si between their own atoms. The film has just enough oxygen to close every shell. The learned potentials NEP89 and PET-MAD melted the film and cooled it over about 160 ps, with restraints that kept the faces' chosen bonds, the layers and a small dipole, and kept it from crystallising. It was chosen from several such quenches for a clean gap and a weak field in the channel, in r²SCAN, as HfO₂/SiO₂ on Si(001), whose elements were then changed. r²SCAN made and undid 12 defects in it, to let it settle, and relaxed its atoms and its period. A real interface has many local structures, and this is only one model.", "method": "Plane-wave PAW DFT in our DFT code, with waves that fade out about a cutoff of 510 eV and end at 561, the one k-point (¼, ¼, ¼) and 0.01 eV of Gaussian smearing. A model of springs sketched routes for this step, with its possible partners and the sides from which they meet. A learned potential followed those, and proposed 2 routes. The meta-GGA r²SCAN took a single point at each one's top, and relaxed the ends of each, with all atoms free in a fixed lattice. It ran a climbing-image nudged elastic band of five inner images on 1 of them. The screened hybrid HSE06 then relaxed that route's ends and band again. The values in the double range-separated hybrid HISS and the long-range corrected hybrid LC-ωPBE are single points on HSE06's structures. The values in r²SCAN+rVV10 and the GGA RPBE are single points on r²SCAN's structures. The periodic images of each stage's fitted dipole are removed by this study's own model of layered dielectrics. Every functional's start, top and end were solved with a search for lower electronic states. This is one step at one site of one model, and another mechanism can be lower. The energies have no vibrations, tunnelling or temperature.", "known_errors": "Against 10 measured activation energies of H₂'s reaction with dangling bonds and of the H's loss, with zero-point terms, HSE06 was 0.35 eV off on average (16% of their size). That missed our marks, but beat predicting no change between like cases. The others' mean misses were: HISS 0.36 eV (17%), r²SCAN 0.39 eV (18%). At the Si and Ge of a channel, its barriers counted from H₂ in the gas were on average 0.33 eV too low (21%), and its energies to free an H atom 0.48 eV too high (18%). Some of the measured barriers count from H₂ dissolved in the oxide, which could move that first error by 0.1 eV (6%) either way. Those are all in Si, SiGe, SiC or SiO₂, and no other material's, passivant's or step's energy was checked. In 162 cases drawn at random, a wider search from another seed found a top over 0.1 eV lower in r²SCAN for 11, by up to 1.05 eV (65% of its barrier). In 124 cases, VASP's r²SCAN barrier on the same structures differed by 0.01 eV on average (0.9%). A site alone was relaxed once from the clean stack's structure, with no search for lower forms. ", "notes": ["In HSE06 and r²SCAN the H that is given off ends bonded to Si84, and not as a free atom."], "conventions": "The reaction energy is the end's less the start's. Each is this route's own local minimum, with the reactants or the products side by side, and their lowest form can lie well under it. Atoms keep their numbers in the clean stack, but for added ones and the site's own H, which follow those, and z runs across the layers. Each near atom is given in one periodic image, so a bond may cross the cell's edge. An IAO charge is an atom's charge in our DFT code's intrinsic atomic orbitals.", "bonds_in_HSE06": {"broken": ["H290–H291"], "formed": ["Si84–H291", "Si91–H290"]}, "barrier_eV": {"HSE06": 0.87, "HISS": 1.01, "LC-ωPBE": 1.1, "r²SCAN": 0.83, "r²SCAN+rVV10": 0.83, "RPBE": 0.79}, "reverse_barrier_eV": {"HSE06": 0.73, "HISS": 0.86, "LC-ωPBE": 0.9, "r²SCAN": 0.69, "r²SCAN+rVV10": 0.68, "RPBE": 0.57}, "reaction_energy_eV": {"HSE06": 0.14, "HISS": 0.16, "LC-ωPBE": 0.2, "r²SCAN": 0.13, "r²SCAN+rVV10": 0.15, "RPBE": 0.22}, "eV over the neutral dangling bond alone and H₂ in the gas": {"start": {"HSE06": 0.15, "HISS": 0.11, "LC-ωPBE": 0.15, "r²SCAN": 0.09, "r²SCAN+rVV10": 0.0, "RPBE": 0.39}, "top": {"HSE06": 1.02, "HISS": 1.13, "LC-ωPBE": 1.25, "r²SCAN": 0.92, "r²SCAN+rVV10": 0.82, "RPBE": 1.18}, "end": {"HSE06": 0.29, "HISS": 0.27, "LC-ωPBE": 0.35, "r²SCAN": 0.22, "r²SCAN+rVV10": 0.14, "RPBE": 0.6}}, "eV over the neutral passivated site alone and a free H atom": {"start": {"HSE06": -0.86, "HISS": -0.81, "LC-ωPBE": -0.74, "r²SCAN": -1.03, "r²SCAN+rVV10": -1.1, "RPBE": -0.88}, "top": {"HSE06": 0.01, "HISS": 0.2, "LC-ωPBE": 0.36, "r²SCAN": -0.2, "r²SCAN+rVV10": -0.27, "RPBE": -0.08}, "end": {"HSE06": -0.72, "HISS": -0.66, "LC-ωPBE": -0.54, "r²SCAN": -0.9, "r²SCAN+rVV10": -0.95, "RPBE": -0.66}}, "reaction_energy_between_the_separated_parts_eV": {"HSE06": 1.01, "HISS": 0.93, "LC-ωPBE": 0.89, "r²SCAN": 1.12, "r²SCAN+rVV10": 1.09, "RPBE": 1.26}, "agreement_of_the_functionals": {"spread_of_the_barrier": "0.31 eV, or 36% of HSE06's barrier", "all_give_the_reaction_energy_one_sign": true}, "paths": {"HSE06": {"distance_along_it_angstrom": [0.0, 0.65, 0.95, 1.85, 2.55, 3.22, 3.71], "uncorrected_energy_eV": [0.0, 0.02, 0.05, 0.21, 0.87, 0.21, 0.14], "lengths_angstrom": {"Si84–H291": [3.39, 2.98, 2.81, 2.48, 2.07, 1.56, 1.55], "Si91–H290": [2.81, 2.6, 2.5, 2.19, 1.63, 1.48, 1.48], "H290–H291": [0.75, 0.75, 0.75, 0.76, 1.24, 2.13, 2.44]}}, "r²SCAN": {"distance_along_it_angstrom": [0.0, 0.43, 1.17, 1.9, 2.58, 3.11, 3.74], "uncorrected_energy_eV": [0.0, 0.01, 0.09, 0.23, 0.83, 0.3, 0.13], "lengths_angstrom": {"Si84–H291": [3.43, 3.14, 2.74, 2.46, 1.98, 1.57, 1.55], "Si91–H290": [2.81, 2.69, 2.43, 2.17, 1.66, 1.49, 1.48], "H290–H291": [0.74, 0.75, 0.75, 0.77, 1.2, 1.93, 2.45]}}}, "hydrogen's_vibrations_in_r²SCAN": {"moving_atoms_with_all_others_held": ["H290", "H291"], "harmonic_modes_per_cm": {"start": [138, 178, 328, 392, 448, 4352], "top": ["1485i", 490, 539, 744, 916, 1399], "end": [449, 574, 678, 801, 1760, 2201], "H₂ in the gas": [4437]}, "zero_point_energy_to_add_eV": {"barrier": {"H": -0.108, "D": -0.077}, "top_over_H₂_in_the_gas": {"H": -0.02, "D": -0.02}, "reverse_barrier": {"H": -0.147, "D": -0.104}, "reaction_energy": {"H": 0.039, "D": 0.027}}}, "rates": {"about": "Estimates as (kT/h) exp(−barrier/kT), with any zero-point term above, and with no entropy or tunnelling. They are for atoms that already lie as at that end, so the supply of a reactant isn't in them. A barrier under 0.15 eV has none, nor has a path with no top between its ends, or an end that is held or that lies over a dip. The isotope ratio is from the harmonic partition functions of the modes above. An error of 0.1 eV is a factor of 18 at 125 °C, and of 6 at 400 °C.", "forward at 125 °C": {"log10_per_second": {"HSE06": 3.3, "HISS": 1.5, "LC-ωPBE": 0.4, "r²SCAN": 3.8, "r²SCAN+rVV10": 3.8, "RPBE": 4.3}, "spread_in_decades": 3.9, "rate_over_that_with_D_for_every_moving_H": 4.7}, "forward at 400 °C": {"log10_per_second": {"HSE06": 7.4, "HISS": 6.4, "LC-ωPBE": 5.7, "r²SCAN": 7.7, "r²SCAN+rVV10": 7.7, "RPBE": 8.0}, "spread_in_decades": 2.3, "rate_over_that_with_D_for_every_moving_H": 2.9}, "reverse at 125 °C": {"log10_per_second": {"HSE06": 5.5, "HISS": 3.9, "LC-ωPBE": 3.4, "r²SCAN": 6.0, "r²SCAN+rVV10": 6.2, "RPBE": 7.6}, "spread_in_decades": 4.2, "rate_over_that_with_D_for_every_moving_H": 3.6}, "reverse at 400 °C": {"log10_per_second": {"HSE06": 8.8, "HISS": 7.8, "LC-ωPBE": 7.5, "r²SCAN": 9.1, "r²SCAN+rVV10": 9.2, "RPBE": 10.0}, "spread_in_decades": 2.5, "rate_over_that_with_D_for_every_moving_H": 2.2}}, "electrons_in_HSE06": {"gap of Si, eV": 1.13, "start": {"iao_charges": {"H290": -0.01, "H291": 0.01, "Si91": 0.52}, "hirshfeld_spins": {"Si91": 0.52}, "localised orbitals over the valence edge of Si": [{"eV": 0.05, "spin": "up", "filling": 1.0, "largest_shares": {"Si91": 0.36, "Si88": 0.08, "Si81": 0.07}}]}, "top": {"iao_charges": {"H290": -0.07, "H291": -0.05, "Si91": 0.65}, "hirshfeld_spins": {"H291": 0.24, "Si91": 0.17, "Si79": 0.09, "Si84": 0.07}, "localised orbitals over the valence edge of Si": [{"eV": -0.06, "spin": "up", "filling": 1.0, "largest_shares": {"H291": 0.11, "Si79": 0.06, "Si91": 0.06, "Si92": 0.05}}, {"eV": 1.11, "spin": "down", "filling": 0.0, "largest_shares": {"H291": 0.21, "Si91": 0.09, "Si79": 0.08, "H290": 0.07}}]}, "end": {"iao_charges": {"H290": -0.1, "H291": -0.06, "Si91": 0.67}, "hirshfeld_spins": {"Si79": 0.26, "H291": 0.13, "Si84": 0.1, "Si92": 0.1}, "localised orbitals over the valence edge of Si": [{"eV": 0.77, "spin": "down", "filling": 0.0, "largest_shares": {"Si79": 0.22, "H291": 0.13, "Si92": 0.09, "Si84": 0.07}}]}}, "ends_in_HSE06": {"start": [{"atom": "H290", "bonds_angstrom": {"H291": 0.746}}, {"atom": "H291", "bonds_angstrom": {"H290": 0.746}}, {"atom": "Si91", "bonds_angstrom": {"O97": 1.657, "Si81": 2.314, "Si88": 2.321}, "bond_angles_degrees": [108.0, 108.4, 113.1]}], "end": [{"atom": "H290", "bonds_angstrom": {"Si91": 1.476}}, {"atom": "H291", "bonds_angstrom": {"Si84": 1.546}}, {"atom": "Si91", "bonds_angstrom": {"H290": 1.476, "O97": 1.66, "Si81": 2.316, "Si88": 2.326}, "bond_angles_degrees": [107.4, 108.1, 108.2, 109.6, 110.5, 112.9]}]}, "near_atoms_in_HSE06_angstrom": {"start": {"H291": [0.32, -0.12, 1.72], "H290": [-0.36, -0.3, 1.47], "Si84": [1.83, 0.6, -1.22], "Si91": [-2.43, -1.17, -0.21], "Si92": [0.87, 2.48, -0.08], "O103": [0.11, 2.42, 1.4], "Si76": [0.53, -0.81, -2.66], "Si81": [-0.89, -2.28, -1.54], "O106": [2.72, -0.92, 1.46], "O101": [0.66, -3.05, 1.14], "Si95": [3.43, -0.56, 0.04], "Si88": [-3.59, 0.49, -1.35], "O272": [-1.35, -2.37, 2.77], "Si119": [0.18, -2.96, 2.67], "Si275": [-1.12, 3.07, 2.25], "O97": [-3.54, -2.27, 0.34], "O205": [-2.06, 1.93, 2.91], "O129": [-3.21, -0.41, 2.67], "O236": [1.41, -2.12, 3.35], "Si160": [2.9, -1.69, 2.86], "Si217": [-2.8, -1.84, 3.34], "Si175": [-3.49, 1.18, 2.89], "Si94": [-4.64, -3.4, -0.11], "Si80": [-4.98, -0.87, -2.7]}, "top, those over 0.1 Å from the start": {"H291": [0.0, 0.0, 0.0], "H290": [-1.08, -0.41, 0.45], "Si84": [1.66, 0.51, -1.11], "Si91": [-2.32, -1.16, -0.28], "Si81": [-0.9, -2.35, -1.64], "O97": [-3.42, -2.23, 0.38], "Si94": [-4.56, -3.33, -0.09]}, "end, those over 0.1 Å from the start": {"H291": [0.62, -0.12, 0.0], "H290": [-1.62, -0.54, 0.86], "Si84": [1.63, 0.45, -1.03]}}, "other_routes_in_r²SCAN": ["Its end relaxed to quite another structure."], "run_times": ["r²SCAN relaxation in our DFT code (289 atoms): 153 s on 16 vCPUs (AMD EPYC).", "r²SCAN single point with a search for lower states in our DFT code (289 atoms): 189 s on 32 vCPUs (AMD EPYC).", "sketches of the reaction's routes from a model of springs: 3 s on 2 vCPUs (AMD EPYC).", "searches for saddles and their ends with a learned potential, and not DFT (290 atoms): 76 s on one shared H100.", "r²SCAN single point in our DFT code, 2 runs (290 atoms): 232 to 261 s each on 16 vCPUs (Intel Xeon 6975P-C).", "r²SCAN relaxation of a reaction's end in our DFT code, 4 runs (290 atoms): 680 to 1,409 s each on 16 vCPUs (AMD EPYC, Intel Xeon, Intel Xeon 6975P-C).", "r²SCAN elastic band in our DFT code (290 atoms): 4,914 s on 32 vCPUs (AMD EPYC 9755).", "r²SCAN single point with a search for lower states in our DFT code, 4 runs (288 to 290 atoms): 19 to 22 s each on one H100.", "r²SCAN relaxation of a reaction's end in our DFT code (288 atoms): 21 s on one H100.", "HSE06 relaxation in our DFT code (289 atoms): 484 s on 32 vCPUs (AMD EPYC).", "HSE06 single point with a search for lower states in our DFT code (289 atoms): 1,316 s on 32 vCPUs (AMD EPYC).", "HSE06 relaxation of a reaction's end in our DFT code, 3 runs (288 to 290 atoms): 38 to 48 s each on one H100.", "HSE06 elastic band in our DFT code (290 atoms): 352 s on one H100.", "HSE06 single point with a search for lower states in our DFT code, 4 runs (288 to 290 atoms): 57 to 82 s each on one H100.", "HISS single point with a search for lower states in our DFT code, 4 runs (288 to 290 atoms): 79 to 115 s each on one H100.", "HISS single point with a search for lower states in our DFT code (289 atoms): 1,552 s on 32 vCPUs (AMD EPYC).", "RPBE single point with a search for lower states in our DFT code, 5 runs (288 to 290 atoms): 13 to 19 s each on one H100.", "r²SCAN+rVV10 single point with a search for lower states in our DFT code, 5 runs (288 to 290 atoms): 19 to 31 s each on one H100.", "LC-ωPBE single point with a search for lower states in our DFT code, 5 runs (288 to 290 atoms): 137 to 178 s each on one H100.", "r²SCAN displacements of hydrogen in our DFT code, 3 runs (290 atoms): 1,532 to 2,163 s each on 16 vCPUs (AMD EPYC, Intel Xeon)."]}